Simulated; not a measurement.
{"formula": "NiPt6Cu2", "space_group": "Fmmm", "property": "Bader charges", "method": {"name": "r²SCAN, with Bader's analysis of the density", "program": "our DFT code", "known_error": "In our tests on over 100 crystals, our DFT code's and VASP's mean charges of an element differed by 0.01 e in the median, and by about 0.3 e at most, in perchlorates, where our DFT code's match a calculation with all the electrons."}, "notes": ["A Bader charge is not an oxidation state: in a salt it's usually smaller, and in an alloy it also counts how the atoms share the space.", "Our own script averages the atoms' charges, and gives any maximum of the density on a bond between two like atoms of a non-metal or metalloid to those atoms.", "Electrons between the atoms, as in an electride, count as an atom's unless the density has a maximum there.", "The values leave out spin–orbit coupling.", "The remaining notes are on the crystal's structure and ground state.", "r²SCAN can give a metal moments that are too large, or that the real one lacks, and can choose the wrong order."], "values": {"mean_charges_e": {"Ni": 0.51, "Pt": -0.22, "Cu": 0.42}, "mean_basin_volumes_Å3": {"Ni": 9.9, "Pt": 16.1, "Cu": 9.9}}, "structure": {"cell": {"a": 3.879, "b": 11.196, "c": 11.61}, "sites": [["Ni", "4a", 0, 0, 0], ["Pt", "8h", 0, 0.3425, 0], ["Pt", "16m", 0, 0.1589, 0.1661], ["Cu", "8i", 0, 0, 0.3321]], "relaxed_in": "r²SCAN", "starting_structure": "a calculated one from the Alexandria database"}, "ground_state": {"method": "r²SCAN", "program": "our DFT code", "energy_above_hull_meV_per_atom": 34, "magnetic_order": "antiferromagnetic"}, "run_times": {"this_property": ["Our DFT code, r²SCAN single point with Bader charges (18 atoms, 324 k-points, spin-polarised): 54 s on 16 vCPUs (AMD EPYC)."]}}